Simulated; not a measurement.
{"formula": "NaBaBO3", "space_group": "C2/m", "property": "relaxed structure and formation energy", "method": {"name": "r²SCAN", "program": "dft", "known_error": "On oxides and halides in our tests, it missed measured formation enthalpies by 0.07 eV per atom and volumes by 1% on average. Its competing phases and elements may have used any of our builds. Put on one zero, their energies agreed within 0.13 meV per atom in nine of ten, but about one magnetic run in fifty ended in another state."}, "notes": ["A learned potential took the relaxation's first steps, and DFT finished it. No distortion of lower symmetry was looked for, except any that an order of spins or orbitals brings, so the crystal may be unstable against one.", "The hull is built from a list of measured and predicted phases of these elements, in the same method. Most of those were relaxed by a learned potential and then loosely by DFT, which in a few left the potential's cell as it was.", "A label such as Na1 counts that element's sites, in the structure's order.", "The formation energy is relative to bcc Na, bcc Ba, α-rhombohedral B and O₂ molecules.", "Our list of phases has no other structure of this formula, so none was compared.", "The gap in r²SCAN is typically 20 to 30% too narrow, by our tests."], "structure": {"cell": {"a": 9.569, "b": 5.561, "c": 6.155, "beta": 99.03}, "sites": [["Na", "2a", 0, 0, 0], ["Na", "2c", 0, 0, 0.5], ["Ba", "4i", 0.3336, 0, 0.2571], ["B", "4i", 0.332, 0, 0.7485], ["O", "4i", 0.2016, 0, 0.8198], ["O", "8j", 0.1024, 0.2857, 0.2896]], "relaxed_in": "r²SCAN", "before_relaxation": {"source": "a measured one from the Crystallography Open Database", "space_group": "C2/m", "cell": {"a": 9.561, "b": 5.557, "c": 6.179, "beta": 98.85}, "sites": [["Na", "2a", 0, 0, 0], ["Na", "2c", 0, 0, 0.5], ["Ba", "4i", 0.3334, 0, 0.2564], ["B", "4i", 0.332, 0, 0.743], ["O", "4i", 0.2023, 0, 0.822], ["O", "8j", 0.1023, 0.287, 0.291]]}}, "values": {"formation_energy_eV_per_atom": -2.741, "energy_above_hull_meV_per_atom": 0, "cohesive_energy_eV_per_atom": 5.71, "band_gap_eV": 4.47, "gap_is_direct": true, "least_direct_gap_eV": 4.47, "density_g_per_cm3": 4.5, "volume_Å3_per_atom": 13.48, "magnetic_order": "none", "dimensions_of_bonding": 3, "is_polar": false, "nearest_neighbours_Å": {"B–O": 1.38, "Na–O": 2.36, "Ba–O": 2.76}, "neighbours": {"Na1": "6 O (2 at 2.37 and 4 at 2.47 Å) [NaO₆ octahedron, angles 80 to 100°]", "Na2": "6 O (4 at 2.36 and 2 at 2.53 Å) [NaO₆ octahedron, angles 85 to 95°]", "Ba": "9 O at 2.76 to 3.01 Å [2 more O at 3.71 Å]", "B": "3 O (2 at 1.38 and 1 at 1.39 Å)", "O1": "1 B at 1.39 Å, 2 Na at 2.37 and 2.53 Å and 3 Ba (1 at 2.79 and 2 at 2.83 Å)", "O2": "1 B at 1.38 Å, 2 Na at 2.36 and 2.47 Å and 3 Ba (1 at 2.76, 1 at 2.81 and 1 at 3.01 Å)"}, "shortest_distances_of_other_pairs_Å": {"Ba–B": 3.03, "Na–Na": 3.08, "Na–Ba": 3.33}, "lowest_mixture_of_other_formulas": [{"formula": "NaBa4(BO3)3", "space_group": "Ia-3d", "share_of_atoms": 0.708, "formation_energy_eV_per_atom": -2.937, "structure_is_from": "the Materials Project"}, {"formula": "Na3BO3", "space_group": "P2_1/c", "share_of_atoms": 0.292, "formation_energy_eV_per_atom": -2.142, "structure_is_from": "the Materials Project"}], "energy_above_that_mixture_meV_per_atom": -36}, "measured": ["Measured at 296 K: a = 9.561 Å, b = 5.557 Å, c = 6.179 Å and β = 98.85° (Tu and Keszler, Acta Crystallographica C, 1995; COD 2003991). The relaxed volume is 0.3% smaller. In the measured cell, the relaxed fractional coordinates put every atom within 0.04 Å of its measured place.", "Measured: volume 13.51 Å³/atom (diffraction).", "Measured: volume 13.52 Å³/atom (296 K, diffraction)."], "notes_on_the_results": {"notes": ["Through its 6 O, Na1 shares faces with 2 Na and 2 Ba, edges with 4 Ba, and corners with 4 Ba and 6 B. Through its 6 O, Na2 shares faces with 2 Na and 4 Ba, edges with 2 Ba, and corners with 2 Ba and 6 B. Through its 9 O, Ba shares faces with 3 Na and 1 Ba, edges with 3 Na, 4 Ba and 4 B, and corners with 3 Na, 6 Ba and 1 B. Through its 3 O, B shares edges with 4 Ba, and corners with 6 Na and 1 Ba.", "The relaxed crystal is itself among the listed phases, one from the Materials Project, and the Materials Project or the COD lists a sample in its space group.", "No moments survive from a start with parallel spins.", "The band gap is direct, at Γ."]}, "run_times": {"relaxation_and_ground_state": ["r²SCAN single point, 2 runs (12 atoms): 11 s (48 k-points, spin-polarised) and 17 s (245 k-points) on 4 vCPUs.", "r²SCAN relaxation (12 atoms, 48 k-points, 5 steps): 10 s on 4 vCPUs (Intel Xeon).", "r²SCAN single point with band energies (12 atoms, 48 k-points, bands at 114 k-points): 5 s on 16 vCPUs (AMD EPYC).", "r²SCAN single point with band energies (12 atoms, 48 k-points, bands at 5 k-points): 5 s on 4 vCPUs (AMD EPYC).", "Together these used 4.2 vCPU-minutes."]}}